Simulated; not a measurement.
{"formula": "Sr4ZrTi3O12", "space_group": "P4/mmm", "property": "effective masses", "method": {"name": "r²SCAN without spin–orbit coupling or phonons, as the bare bands' conductivity masses, averaged over each edge's carriers at 300 K", "program": "The DFT code and BoltzTraP2 26.3.1", "known_error": "In our tests against HSE06 with spin–orbit coupling, r²SCAN's mean masses were 8% off for the electrons of 12 semiconductors and 13% off for the holes of nine, which were mostly too light."}, "notes": ["A carrier's mass is the harmonic mean over directions.", "The distance to the next band is the least at one k-point, among the states within 0.1 eV of the edge.", "Values are capped at 50 mₑ. A heavier mass is only rough, and the interpolation's noise can make it far too light.", "The calculated cell is nearly 4 copies of a smaller one. That folds the bands, so the next band can be the same one, brought from another wavevector.", "The remaining notes are on the crystal's structure and ground state.", "The gap in r²SCAN is typically 20 to 30% too narrow, by our tests."], "caution": "The crystal's structure or ground state is in some doubt; see the notes after the results.", "values": {"electron_mass_mₑ": 0.71, "electron_masses_by_direction_mₑ": {"in the ab plane": 0.47, "along c": "over 50"}, "electron_density_of_states_mass_mₑ": 1.3, "effective_density_of_conduction_states_at_300_K_per_cm3": 3.7e+19, "distance_to_the_next_conduction_band_eV": 0.04, "hole_mass_mₑ": 2.3, "hole_masses_by_direction_mₑ": {"in the ab plane": 2.1, "along c": 2.9}, "hole_density_of_states_mass_mₑ": 6.0, "effective_density_of_valence_states_at_300_K_per_cm3": 3.7e+20, "distance_to_the_next_valence_band_eV": 0.0}, "structure": {"cell": {"a": 3.984, "c": 15.821}, "sites": [["Sr", "2g", 0, 0, 0.1355], ["Sr", "2g", 0, 0, 0.3783], ["Zr", "1c", 0.5, 0.5, 0], ["Ti", "1d", 0.5, 0.5, 0.5], ["Ti", "2h", 0.5, 0.5, 0.2552], ["O", "2e", 0, 0.5, 0.5], ["O", "2f", 0, 0.5, 0], ["O", "2h", 0.5, 0.5, 0.134], ["O", "2h", 0.5, 0.5, 0.3779], ["O", "4i", 0, 0.5, 0.2555]], "relaxed_in": "r²SCAN", "starting_structure": "a calculated one from the Materials Project"}, "ground_state": {"method": "r²SCAN", "program": "dft", "energy_above_hull_meV_per_atom": 34, "magnetic_order": "none"}, "notes_on_the_results": {"notes": ["Electrons: 0.47 mₑ in the ab plane and over 2600 along c, with a harmonic mean of 0.71. Their density-of-states mass, with all bands and valleys, is 1.30 mₑ. At the edge's own wavevector, the next band lies 0.04 eV higher. Among the states within 0.1 eV of the edge, that vertical distance is no smaller.", "Two bands meet at the valence top, to within 5 meV.", "The remaining notes are on the crystal's structure and ground state.", "Another structure of this formula, one from the Materials Project in space group Pmmm, lies 8 meV per atom below the crystal."]}, "run_times": {"this_property": ["r²SCAN single point with band energies, 2 runs (20 atoms, 32 k-points): 10 s (bands at 1 k-point) and 19 s (bands at 40 k-points) on 4 vCPUs (AMD EPYC).", "r²SCAN single point with band energies, 4 runs (20 atoms, 32 k-points): from 14 s (bands at 189 k-points) to 19 s (bands at 320 k-points) on 16 vCPUs (AMD EPYC), summing to 71 s.", "BoltzTraP2, band interpolation and Boltzmann transport (20 atoms, 13 bands, 429 irreducible k-points): 4 s on 4 vCPUs (AMD EPYC).", "Together these used 21 vCPU-minutes."]}}